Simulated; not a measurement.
{"formula": "HfZrO4", "space_group": "P2_1", "property": "infrared spectrum", "method": {"name": "r²SCAN, from the harmonic vibrations at Γ and the Born charges", "program": "dft", "known_error": "In our tests of r²SCAN on 200 measured infrared and Raman lines of 41 crystals, half of the frequencies were within 1.6% and nine in ten within 7%, soft ones worst, but no intensity was compared with a measurement."}, "notes": ["By symmetry, the optical modes are 17A + 16B, seen in both Raman and infrared spectra.", "The lines are at their harmonic, transverse frequencies. Stability away from Γ wasn't calculated. Intensities are areas, averaged over directions and for a mole of the formula as it's written. A relative one has the largest as 100. Brackets give the direction of the field that is absorbed. Only the main shares of the kinetic energy are given. A line with no motion named may still stretch bonds.", "The values leave out spin–orbit coupling.", "The remaining notes are on the crystal's structure and ground state.", "The gap in r²SCAN is typically 20 to 30% too narrow, by our tests."], "caution": "Some of these results are doubtful; see the notes after them.", "values": {"infrared_active_lines": 33, "strongest_line_cm-1": 394, "its_intensity_km_per_mol": 1193, "total_intensity_km_per_mol": 6882, "highest_polar_longitudinal_frequency_cm-1": 790, "lines": [{"frequency_cm-1": 123, "symmetry": "A (∥ b)", "relative_intensity": 7, "raman_active": true, "kinetic_energy": "Hf 46%, O 45%"}, {"frequency_cm-1": 136, "symmetry": "A (∥ b)", "relative_intensity": 3, "raman_active": true, "kinetic_energy": "Hf 75%"}, {"frequency_cm-1": 144, "symmetry": "B (⊥ b)", "relative_intensity": 1, "raman_active": true, "kinetic_energy": "Hf 57%, Zr 36%"}, {"frequency_cm-1": 156, "symmetry": "A (∥ b)", "relative_intensity": 5, "raman_active": true, "kinetic_energy": "Hf 52%, O 26%, Zr 23%"}, {"frequency_cm-1": 162, "symmetry": "B (⊥ b)", "relative_intensity": 2, "raman_active": true, "kinetic_energy": "Hf 55%, Zr 42%"}, {"frequency_cm-1": 168, "symmetry": "A (∥ b)", "relative_intensity": 2, "raman_active": true, "kinetic_energy": "Zr 54%, Hf 36%"}, {"frequency_cm-1": 188, "symmetry": "A (∥ b)", "relative_intensity": 4, "raman_active": true, "kinetic_energy": "Zr 80%, O 16%"}, {"frequency_cm-1": 226, "symmetry": "B (⊥ b)", "relative_intensity": 68, "raman_active": true, "kinetic_energy": "O 83%"}, {"frequency_cm-1": 255, "symmetry": "B (⊥ b)", "relative_intensity": 43, "raman_active": true, "kinetic_energy": "O 77%"}, {"frequency_cm-1": 274, "symmetry": "B (⊥ b)", "relative_intensity": 12, "raman_active": true, "kinetic_energy": "Zr 39%, O 33%, Hf 29%"}, {"frequency_cm-1": 285, "symmetry": "A (∥ b)", "relative_intensity": 0, "raman_active": true, "kinetic_energy": "O 68%, Zr 23%"}, {"frequency_cm-1": 296, "symmetry": "B (⊥ b)", "relative_intensity": 17, "raman_active": true, "kinetic_energy": "O 55%, Zr 39%"}, {"frequency_cm-1": 305, "symmetry": "A (∥ b)", "relative_intensity": 1, "raman_active": true, "kinetic_energy": "O 92%"}, {"frequency_cm-1": 318, "symmetry": "A (∥ b)", "relative_intensity": 72, "raman_active": true, "kinetic_energy": "O 73%, Zr 19%", "motion": "stretches Zr–O and Hf–O"}, {"frequency_cm-1": 321, "symmetry": "B (⊥ b)", "relative_intensity": 4, "raman_active": true, "kinetic_energy": "O 73%, Zr 21%", "motion": "stretches Zr–O"}, {"frequency_cm-1": 332, "symmetry": "B (⊥ b)", "relative_intensity": 12, "raman_active": true, "kinetic_energy": "O 70%, Zr 23%", "motion": "stretches Hf–O"}, {"frequency_cm-1": 348, "symmetry": "A (∥ b)", "relative_intensity": 30, "raman_active": true, "kinetic_energy": "O 51%, Zr 38%"}, {"frequency_cm-1": 368, "symmetry": "A (∥ b)", "relative_intensity": 0, "raman_active": true, "kinetic_energy": "O 99%", "motion": "stretches Hf–O and Zr–O"}, {"frequency_cm-1": 379, "symmetry": "B (⊥ b)", "relative_intensity": 99, "raman_active": true, "kinetic_energy": "O 84%", "motion": "stretches Hf–O and Zr–O"}, {"frequency_cm-1": 394, "symmetry": "B (⊥ b)", "relative_intensity": 100, "raman_active": true, "kinetic_energy": "O 83%, Zr 15%", "motion": "stretches Zr–O"}, {"frequency_cm-1": 402, "symmetry": "A (∥ b)", "relative_intensity": 0, "raman_active": true, "kinetic_energy": "O 98%"}, {"frequency_cm-1": 452, "symmetry": "A (∥ b)", "relative_intensity": 48, "raman_active": true, "kinetic_energy": "O 95%", "motion": "stretches Zr–O and Hf–O"}, {"frequency_cm-1": 475, "symmetry": "B (⊥ b)", "relative_intensity": 5, "raman_active": true, "kinetic_energy": "O 100%", "motion": "stretches Zr–O and Hf–O"}, {"frequency_cm-1": 478, "symmetry": "A (∥ b)", "relative_intensity": 0, "raman_active": true, "kinetic_energy": "O 100%", "motion": "stretches Hf–O and Zr–O"}, {"frequency_cm-1": 521, "symmetry": "B (⊥ b)", "relative_intensity": 15, "raman_active": true, "kinetic_energy": "O 98%"}, {"frequency_cm-1": 545, "symmetry": "B (⊥ b)", "relative_intensity": 1, "raman_active": true, "kinetic_energy": "O 99%", "motion": "stretches Hf–O and Zr–O"}, {"frequency_cm-1": 573, "symmetry": "A (∥ b)", "relative_intensity": 0, "raman_active": true, "kinetic_energy": "O 99%", "motion": "stretches Zr–O"}, {"frequency_cm-1": 584, "symmetry": "A (∥ b)", "relative_intensity": 3, "raman_active": true, "kinetic_energy": "O 99%", "motion": "stretches Hf–O"}, {"frequency_cm-1": 625, "symmetry": "B (⊥ b)", "relative_intensity": 5, "raman_active": true, "kinetic_energy": "O 98%", "motion": "stretches Hf–O and Zr–O"}, {"frequency_cm-1": 647, "symmetry": "A (∥ b)", "relative_intensity": 0, "raman_active": true, "kinetic_energy": "O 99%", "motion": "stretches Hf–O and Zr–O"}, {"frequency_cm-1": 673, "symmetry": "A (∥ b)", "relative_intensity": 0, "raman_active": true, "kinetic_energy": "O 100%", "motion": "stretches Hf–O and Zr–O"}, {"frequency_cm-1": 689, "symmetry": "B (⊥ b)", "relative_intensity": 1, "raman_active": true, "kinetic_energy": "O 100%", "motion": "stretches Zr–O and Hf–O"}, {"frequency_cm-1": 733, "symmetry": "B (⊥ b)", "relative_intensity": 13, "raman_active": true, "kinetic_energy": "O 99%", "motion": "stretches Hf–O and Zr–O"}]}, "structure": {"cell": {"a": 5.051, "b": 5.078, "c": 5.267, "beta": 90.03}, "sites": [["Hf", "2a", 0.2324, 0, 0.032], ["Zr", "2a", 0.2341, 0.5011, 0.4687], ["O", "2a", 0.0367, 0.2498, 0.7327], ["O", "2a", 0.0386, 0.7501, 0.7709], ["O", "2a", 0.428, 0.1387, 0.3662], ["O", "2a", 0.4338, 0.6433, 0.133]], "relaxed_in": "r²SCAN", "starting_structure": "an ordered model of a disordered alloy, made by putting other elements into a structure from the Materials Project or the Crystallography Open Database and relaxing it with the learned potential PET-OMat"}, "ground_state": {"method": "r²SCAN", "program": "dft", "energy_above_hull_meV_per_atom": 19, "magnetic_order": "none"}, "notes_on_the_results": {"notes": ["The second strongest line, at 379 cm⁻¹, is 99% as strong as the strongest, so a small error could make them change places.", "The Born charges, as means over directions and each element's atoms, are 5.26 for Hf, 5.33 for Zr and −2.65 for O."]}, "run_times": {"this_property": ["r²SCAN DFPT Γ-point phonons, permittivity and Born charges with their ground state (12 atoms, 90 k-points, 90-point k-mesh for the density and further k-points of its own for the field's response): 1.8 min on 4 vCPUs (Intel Xeon 6975P-C)."]}}